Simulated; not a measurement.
{"formula": "Hf2TiNi2Pd2As4", "space_group": "Pm", "property": "Seebeck coefficient against doping and temperature", "of": {"carriers": "holes"}, "method": {"name": "Boltzmann equation at a constant relaxation time, on HSE06's bands with spin–orbit coupling, as our own script fitted them to its levels and r²SCAN's", "program": "The DFT code and BoltzTraP2 26.3.1", "known_error": "In our tests on five undoped semimetals at 300 K, it had the wrong sign in two, and missed the measured coefficients by 8 to 79 μV/K, while it gave another, Fe₂VAl, a false gap of about 1 eV. In later tests with the DFT code on ScAs and WSi₂, whose bands overlap by over 1 eV, it had the right signs, and missed their small coefficients by up to 7 μV/K. Our only test on a doped crystal whose bands overlap by over 0.1 eV in r²SCAN was Cu₃SbSe₄, which is really a semiconductor, and there it missed measured coefficients by up to 370 μV/K."}, "notes": ["BoltzTraP2 interpolated the bands from 666 k-points that symmetry leaves distinct, and misses further points near the edges by about 3 meV.", "Each mass is that of one parabolic band with as many holes and the same conductivity or Seebeck coefficient. Those are of the holes alone, and count the undoped crystal's own among them.", "The values without an axis are for grains of all orientations side by side. In so low a symmetry the axes are the conductivity's principal ones, which are found anew at each doping and temperature.", "While one sign of carrier conducts, the coefficient depends on how the relaxation time changes with energy, and not on its length. The second set of values has scattering in proportion to the density of states, which in doped crystals missed measurements by more, nearly always falling short, and sometimes had the wrong sign. Among undoped semimetals it had the measured sign in CoSi, NbP, NbAs, TaAs and ScAs, but on r²SCAN's bands not in Fe₂VAl.", "Doping only moves the Fermi level in the static crystal's bands, which is crude at 10²¹ per cm³. Phonon drag and polarons are left out, and whether the crystal can be so doped or so heated isn't calculated."], "caution": "Some of these results are doubtful; see the notes after them.", "structure": {"cell": {"a": 6.434, "b": 3.811, "c": 7.36, "beta": 90.62}, "sites": [["Hf", "1a", 0, 0, 0], ["Hf", "1b", 0.0766, 0.5, 0.6119], ["Ti", "1a", 0.5107, 0, 0.1254], ["Ni", "1a", 0.9154, 0, 0.3606], ["Ni", "1b", 0.1549, 0.5, 0.2498], ["Pd", "1a", 0.3935, 0, 0.7338], ["Pd", "1b", 0.6944, 0.5, 0.871], ["As", "1a", 0.2982, 0, 0.4061], ["As", "1a", 0.7874, 0, 0.6613], ["As", "1b", 0.2931, 0.5, 0.9508], ["As", "1b", 0.7757, 0.5, 0.2146]], "relaxed_in": "r²SCAN", "starting_structure": "a calculated one from the Open Quantum Materials Database"}, "values": {"net_doping_per_cm3": [1e+18, 1e+19, 1e+20, 1e+21], "seebeck_coefficient_microvolt_per_K": {"300 K": [0, 1, 11, 29], "600 K": [1, 2, 14, 43], "900 K": [-3, -2, 7, 44]}, "seebeck_coefficient_with_scattering_by_density_of_states_microvolt_per_K": {"300 K": [-1, -1, 1, 1], "600 K": [-4, -4, -3, 6], "900 K": [-2, -2, -2, 6]}, "seebeck_coefficient_by_axis_microvolt_per_K": {"best conducting": {"300 K": [3, 4, 11, 40], "600 K": [17, 18, 29, 57], "900 K": [24, 25, 34, 61]}, "second": {"300 K": [-4, -2, 11, 16], "600 K": [-25, -23, -9, 27], "900 K": [-44, -43, -34, 27]}, "third": {"300 K": [-2, -1, 9, 1], "600 K": [-3, -2, 8, 5], "900 K": [-18, -17, -10, -4]}}, "conductivity_over_relaxation_time_1e18_per_ohm_m_s": {"300 K": [15, 15, 16, 32], "600 K": [18, 18, 18, 30], "900 K": [22, 22, 22, 29]}, "conductivity_over_relaxation_time_by_axis_1e18_per_ohm_m_s": {"best conducting": {"300 K": [25, 25, 26, 58], "600 K": [29, 29, 30, 56], "900 K": [34, 35, 35, 54]}, "second": {"300 K": [14, 14, 14, 24], "600 K": [16, 16, 16, 22], "900 K": [20, 19, 19, 21]}, "third": {"300 K": [7.3, 7.3, 7.4, 13], "600 K": [8.9, 8.9, 8.9, 12], "900 K": [11, 11, 11, 11]}}, "undoped_seebeck_coefficient_microvolt_per_K": {"300 K": 0, "600 K": 1, "900 K": -3}, "undoped_seebeck_coefficient_with_scattering_by_density_of_states_microvolt_per_K": {"300 K": -1, "600 K": -4, "900 K": -2}, "undoped_seebeck_coefficient_by_axis_microvolt_per_K": {"best conducting": {"300 K": 3, "600 K": 16, "900 K": 24}, "second": {"300 K": -4, "600 K": -25, "900 K": -44}, "third": {"300 K": -2, "600 K": -3, "900 K": -18}}, "undoped_conductivity_over_relaxation_time_1e18_per_ohm_m_s": {"300 K": 15, "600 K": 18, "900 K": 22}, "undoped_conductivity_over_relaxation_time_by_axis_1e18_per_ohm_m_s": {"best conducting": {"300 K": 25, "600 K": 29, "900 K": 34}, "second": {"300 K": 14, "600 K": 16, "900 K": 20}, "third": {"300 K": 7.3, "600 K": 8.9, "900 K": 11}}, "undoped_carriers_of_each_sign_per_cm3": {"300 K": 1.4e+20, "600 K": 2e+20, "900 K": 3e+20}, "fermi_level_below_the_valence_band_top_eV": {"300 K": [0.12, 0.12, 0.15, 0.31], "600 K": [0.12, 0.12, 0.14, 0.3], "900 K": [0.12, 0.12, 0.14, 0.29]}, "conductivity_mass_in_electron_masses": {"300 K": [0.54, 0.54, 0.58, 0.9], "600 K": [0.65, 0.65, 0.67, 1.0], "900 K": [0.81, 0.81, 0.83, 1.1]}, "seebeck_mass_in_electron_masses": {"300 K": [0.79, 0.8, 0.87, 1.0], "600 K": [0.91, 0.91, 0.94, 0.92], "900 K": [0.94, 0.94, 0.95, 0.87]}, "highest_power_factor_over_relaxation_time_1e10_W_per_m_K2_s": {"300 K": 3.3, "600 K": 5.8, "900 K": 5.6}, "doping_at_that_power_factor_per_cm3": {"300 K": 7e+20, "600 K": 8e+20, "900 K": 1e+21}, "seebeck_coefficient_at_that_power_factor_microvolt_per_K": {"300 K": 36, "600 K": 47, "900 K": 44}, "overlap_of_these_bands_eV": 0.27}, "ground_state": {"method": "r²SCAN", "program": "dft", "energy_above_hull_meV_per_atom": 0, "magnetic_order": "none"}, "notes_on_the_results": {"notes": ["The bands are r²SCAN's, corrected by a fit to HSE06's own levels at 54 k-points. Near the edges the fit misses a point that is left out of it by about 13 meV, on average.", "The bands have an overlap of 0.27 eV, against an overlap of 0.18 eV in r²SCAN with spin–orbit coupling. A narrow gap or an overlap can change much with the method, and these results with it. HSE06 was made self-consistent on a thin k-mesh, which can widen a narrow gap by about 0.05 eV.", "Within 0.3 eV of their top, the valence bands have maxima at a point near k = (0.42, 0, 0.04) (2 valleys). Here k is in the reciprocal axes of the conventional cell. Valleys with a barrier of under 15 meV between them count as one.", "If the real crystal has a gap, even HSE06 may leave it too narrow or closed, since the structure was relaxed without one, which can move the bonds that set it.", "The undoped crystal's own electrons and holes change the coefficient by 10 μV/K or more up to 10²⁰ per cm³ at 300 K, up to 10²¹ at 600 K and up to 10²¹ at 900 K, and the second set's often at heavier doping and lower temperature too. Those values, of which some even have their sign reversed, hang on the overlap, and on giving electrons and holes the same relaxation time.", "The undoped values hang on the overlap, and the coefficient above all on the assumption that electrons and holes have the same relaxation time. At 600 K the two sets disagree even in its sign, so the bands alone don't settle it.", "The highest power factor is sought among the dopings of 10¹⁷ to 10²¹ per cm³ that give the coefficient the carriers' own sign, and leave the Fermi level within 0.5 eV of the overlap. At 900 K it is still rising at one of those limits. At 300, 600 and 900 K its coefficient is under 100 μV/K in size, so the carriers' own conduction of heat would leave a poor thermoelectric.", "The remaining notes are on the crystal's structure and ground state.", "The ground state's bands, in r²SCAN, touch or overlap only slightly, and that functional can close a real gap."]}, "run_times": {"this_property": ["r²SCAN+SOC single point with band energies, 15 runs (11 atoms, 288 k-points): from 54 s (bands at 4 k-points) to 1.7 min (bands at 66 k-points) on 16 vCPUs (AMD EPYC), summing to 19 min.", "Gaussian-process model of a hybrid's correction to the bands, 4 runs: 3 to 5 s each on 4 vCPUs (AMD EPYC), summing to 17 s.", "HSE06+SOC single point with band energies, 6 runs (11 atoms, 30 k-points, light settings): from 82 s to 3.8 min (both of those: bands at 9 k-points) on 32 vCPUs, summing to 12 min.", "BoltzTraP2, band interpolation and Boltzmann transport (11 atoms, 18 bands, 666 irreducible k-points): 36 s on 4 vCPUs (AMD EPYC).", "BoltzTraP2, band interpolation and search for valleys (11 atoms, 18 bands, 666 irreducible k-points): 26 s on 4 vCPUs (AMD EPYC).", "Together these used 11 vCPU-hours."]}}